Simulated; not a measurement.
{"formula": "Cu2TiTe3", "space_group": "C2/m", "property": "point defect", "of": {"defect": "F on Te's site", "site": ["Te", "4i", 0.4158, 0, 0.6369]}, "method": {"name": "r²SCAN supercell at one k-point, searched from several starting structures in PBEsol, corrected for its size, and set against HSE06's band edges", "program": "VASP 6.6.1, with our DFT code for the band edges and the permittivity, our DFT code for the search for higher spins, and pydefect 0.10.1 for the correction", "known_error": "Twenty donors' levels were 0.15 eV from measured ones on average, but the seven deeper than 0.1 eV were 0.4 off and the worst 1.4; formation energies were 0.5 eV off for Schottky and Frenkel pairs, nearly all in halides, and a like calculation of neutral oxygen vacancies was 0.8 eV off; those tests had no host whose gap r²SCAN closes."}, "notes": ["F₂ is taken as no richer than at 1000 K and 1 bar, and all else is at 0 K.", "The remaining notes are on the crystal's structure and ground state.", "r²SCAN puts Cu's and Ag's filled d levels too high, so such a compound's gap is typically 0.6 to 1.1 eV too narrow, and can close."], "caution": "Some of these results are doubtful; see the notes after them.", "structure": {"cell": {"a": 19.987, "b": 4.003, "c": 7.179, "beta": 97.69}, "sites": [["Cu", "4i", 0.0456, 0, 0.1521], ["Cu", "4i", 0.2852, 0, 0.575], ["Ti", "4i", 0.3537, 0, 0.9393], ["Te", "4i", 0.0859, 0, 0.8317], ["Te", "4i", 0.2481, 0, 0.2117], ["Te", "4i", 0.4158, 0, 0.6369]], "relaxed_in": "r²SCAN", "starting_structure": "a measured one from the Crystallography Open Database"}, "values": {"host_band_gap_eV": 0.4, "stable_charges": [1, 0], "further_charges_may_be_stable": true, "transition_levels": [{"charges": "+1/0", "above_valence_band_eV": 0.14, "below_conduction_band_eV": 0.25}], "formation_energy_with_fermi_level_at_valence_band_top_eV": {"+1": 1.51, "0": 1.65, "-1": 2.14}, "formation_energy_with_fermi_level_in_mid_gap_eV": 1.65, "growth_for_these_energies": {"favours_the_defect": "most", "chemical_potentials_from_elements_at_0_K_eV": {"F": -4.11, "Te": -0.22}, "in_equilibrium_with": ["elemental Cu", "solid TiF₃ from the Materials Project"]}, "unpaired_electrons": {"+1": 0, "0": 1}}, "ground_state": {"method": "r²SCAN", "program": "our DFT code", "energy_above_hull_meV_per_atom": 0, "magnetic_order": "none"}, "notes_on_the_results": {"notes": ["Charges from +1 to −1 were calculated, in a supercell of 48 atoms whose images lie 10.8 Å apart. There, at one mean-value k-point, away from Γ, VASP relaxed 13 defect structures with PBEsol, and then, with r²SCAN, the best at each charge that the defect held. A relaxation stops, often at its first step in the second functional, once it is predicted to gain under 4 meV more in the first or 8 meV in the second, and that gain is counted. One that runs out of steps may have up to 50 meV left. The size correction (after Kumagai and Oba) uses a static permittivity of 14 to 35 by axis, from our DFT code's perturbation theory with r²SCAN. That functional gives this crystal next to no gap, so the permittivity is a rough one, from a coarse k-mesh that avoids the points of high symmetry. Of three sites it is on the one that is lowest at a charge of +1, by 0.30 and 0.96 eV in PBEsol. Its other charges were started only there, and on another site its levels may differ.", "Aligned by the mean electrostatic potential, HSE06's valence-band top lies 0.25 eV below r²SCAN's, and its conduction-band bottom 0.11 eV above r²SCAN's, whose gap is 0.04 eV with the supercell's settings. Since its bands meet or nearly do, r²SCAN's edges needn't be the same states as HSE06's, so whatever rests on them is rough. Spin–orbit coupling is left out, and may narrow that gap by up to a few tenths of an eV. Unless it is said below, a deep level stays put while those edges move, so its depth changes by that edge's shift.", "No negative state was found to be stable in the gap (though the crossing (0/−1) lies only 0.09 eV inside the conduction band).", "At a charge of +1, it has 1 Ti at 1.80 Å, where Te had 3 Cu at 2.57 Å and 1 Ti at 2.64 Å (of which 3 Cu are now 2.85 to 2.97 Å away), and lies 0.8 Å off the site. At a charge of 0, with one unpaired electron and 70% of the atoms' spin on one Ti, it has 1 Ti at 1.81 Å, where Te had 3 Cu at 2.57 Å and 1 Ti at 2.64 Å (of which 3 Cu are now 2.84 to 2.98 Å away), and lies 0.8 Å off the site.", "Where a closed shell's last filled and first empty orbitals lay close in energy and were at least partly localised, our DFT code relaxed it in r²SCAN both without spin and as a triplet. For the charge of −1, where they lay 0.12 eV apart, the triplet was then relaxed in VASP too, and there it lies 0.57 eV lower than the closed shell once the spread carriers have moved with the band edges (0.34 eV lower before), and so takes its place. No state with opposed spins and no net moment was sought.", "At a charge of −1 the extra electrons spread widely from each of the search's usual starting structures that settled in PBEsol, whose conduction band lies too low. A DX centre isn't ruled out.", "The level (+1/0) lies inside r²SCAN's own valence band, and would leave the gap if it moved with that edge to HSE06's. Only the nearest neighbours are listed, so longer bonds may be left out.", "The remaining notes are on the crystal's structure and ground state.", "Spin–orbit coupling takes the ground state's density of states at the Fermi level from 0.03 to 0.06 per eV per atom."]}, "run_times": {"this_property": ["Our DFT code, r²SCAN single point (12 atoms, 36 k-points): 7 s on 4 vCPUs (Intel Xeon 6975P-C).", "Our DFT code, HSE06 single point with band energies, 4 runs (12 atoms, 64 k-points): from 3.5 min (bands at 11 k-points) to 7.4 min (bands at 9 k-points) on 16 vCPUs, summing to 22 min.", "Our DFT code, HSE06 single point (12 atoms, 64 k-points): 2.6 min on 16 vCPUs (AMD EPYC).", "Our DFT code, r²SCAN single point with band energies (12 atoms, 80 k-points, bands at 4 k-points): 19 s on 4 vCPUs (AMD EPYC).", "Our DFT code, r²SCAN DFPT permittivity and Born charges with their ground state (12 atoms, 36 k-points): 3.2 min on 16 vCPUs (AMD EPYC).", "Our DFT code, r²SCAN DFPT Γ-point phonons with their ground state (12 atoms, 36 k-points): 15 min on 16 vCPUs (AMD EPYC).", "pydefect, finite-size charge corrections, 14 runs: 2 to 3 s each on 4 vCPUs, summing to 36 s.", "Our DFT code, r²SCAN relaxation of a supercell's atoms, to compare its spins, 2 runs (48 atoms, 1 k-point): 77 s (2 steps) and 11 min (spin-polarised, 4 steps) on 4 vCPUs (Intel Xeon).", "Its runs, timed or not, include those on the perfect crystal, and any on an element, but not those behind its hull of competing phases."]}}